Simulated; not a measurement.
{"formula": "SrCuN", "space_group": "C2/c", "property": "electric field gradients and quadrupole couplings", "method": {"name": "r²SCAN", "program": "dft", "known_error": "In our tests on 74 crystals, 83 quadrupole couplings of various elements lay typically 10% from the measured ones, and within 25% four times in five, though small ones can be far off."}, "notes": ["The gradients are for atoms at rest. Vzz is the tensor's principal value of largest size. A coupling is the size of eQVzz/h, for the isotope's tabulated quadrupole moment Q (Stone, IAEA, INDC(NDS)-0833, 2021). A site's number counts its element's sites in the structure's order."], "structure": {"cell": {"a": 13.924, "b": 5.345, "c": 8.946, "beta": 103.41}, "sites": [["Sr", "4e", 0, 0.2719, 0.25], ["Sr", "8f", 0.1682, 0.2366, 0.6262], ["Cu", "4c", 0.25, 0.25, 0], ["Cu", "8f", 0.0723, 0.2448, 0.9333], ["N", "4a", 0, 0, 0], ["N", "8f", 0.1615, 0.4797, 0.884]], "relaxed_in": "r²SCAN", "starting_structure": "a guess, made by putting other elements into another crystal's structure, and relaxing or resizing it with learned potentials"}, "values": {"sites": {"Sr1": {"Vzz_1e21_V_per_m2": -6.66, "asymmetry": 0.78, "isotope": "87Sr", "quadrupole_coupling_size_MHz": 49.1, "highest_NQR_line_MHz": 7.77}, "Sr2": {"Vzz_1e21_V_per_m2": -4.86, "asymmetry": 0.65, "isotope": "87Sr", "quadrupole_coupling_size_MHz": 35.8, "highest_NQR_line_MHz": 5.76}, "Cu1": {"Vzz_1e21_V_per_m2": -11.9, "asymmetry": 0.25, "Vzz_axis": "towards a neighbouring N", "isotope": "63Cu", "quadrupole_coupling_size_MHz": 63.2, "highest_NQR_line_MHz": 31.9}, "Cu2": {"Vzz_1e21_V_per_m2": -10.7, "asymmetry": 0.12, "Vzz_axis": "towards a neighbouring N", "isotope": "63Cu", "quadrupole_coupling_size_MHz": 57.1, "highest_NQR_line_MHz": 28.6}, "N1": {"Vzz_1e21_V_per_m2": 2.62, "asymmetry": 0.49, "isotope": "14N", "quadrupole_coupling_size_MHz": 1.29, "highest_NQR_line_MHz": 1.13}, "N2": {"Vzz_1e21_V_per_m2": -2.23, "asymmetry": 0.54, "isotope": "14N", "quadrupole_coupling_size_MHz": 1.1, "highest_NQR_line_MHz": 0.975}}}, "ground_state": {"method": "r²SCAN", "program": "dft", "energy_above_hull_meV_per_atom": 0, "magnetic_order": "none"}, "notes_on_the_results": {"notes": ["By Löwdin's projections, Cu1's d orbitals hold 9.60 electrons, and dxy + dx²−y² − (dxz + dyz)/2 − dz² is +0.26, with z along the axis of Vzz; Cu2's d orbitals hold 9.59 electrons, and dxy + dx²−y² − (dxz + dyz)/2 − dz² is +0.27, with z along the axis of Vzz. These counts move charge from anions to cations, so they compare only between sites with like neighbours, and to about 0.03 electron. A positive imbalance makes Vzz more positive, but uneven p orbitals, which aren't counted, often outweigh it.", "The remaining notes are on the crystal's structure and ground state.", "At its size, the gap in r²SCAN is typically 20 to 40% too narrow, by our tests, and can be under half the real one."]}, "run_times": {"this_property": ["r²SCAN single point with electric field gradients (18 atoms, 120 k-points): 11 s on 16 vCPUs (AMD EPYC).", "r²SCAN single point (18 atoms, 120 k-points): 17 s on 16 vCPUs (AMD EPYC).", "Together these used 7.5 vCPU-minutes."]}}